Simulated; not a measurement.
{"formula": "Pb2Mn2CrO9", "space_group": "P-1", "property": "refractive index and optical absorption", "method": {"name": "r²SCAN+U by independent particles, moved to HSE06's gap, without excitons, local fields, phonons or spin–orbit coupling", "program": "dft", "known_error": "We have no test on magnets, and in our tests on 54 other crystals with direct gaps over 1.2 eV, it missed the refractive index measured below the gap by 3% on average."}, "notes": ["In a magnet one shift for all transitions is crude, and those within an ion's own shell, which colour many such crystals, are missing. If p, d or f levels of Pb form a band edge, spin–orbit coupling mixes them, which can brighten a weak or forbidden transition, though not one that parity forbids, and can shrink the spread between polarisations.", "The onsets share the error of HSE06's gap. In our tests on 44 magnetic insulators of 3d metals, HSE06 missed the measured gap, mostly an edge of absorption, by 0.7 eV on average, and was usually too wide.", "Coordinates of k are in the reciprocal axes of the conventional cell.", "The remaining notes are on the crystal's structure and ground state.", "In our tests on oxides, the gap in r²SCAN with a U missed measured ones by 0.5 eV on average, and was about as often too wide as too narrow.", "r²SCAN+U can choose the wrong magnetic order, or give one to a crystal that really has none."], "caution": "The crystal's structure or ground state is in some doubt; see the notes after the results.", "structure": {"cell": {"a": 5.018, "b": 7.582, "c": 10.391, "alpha": 91.49, "beta": 98.96, "gamma": 109.28}, "sites": [["Pb", "2i", -0.0114, 0.1072, 0.3231], ["Pb", "2i", 0.4004, 0.4626, 0.7613], ["Mn", "2i", 0.0983, 0.6955, -0.0015], ["Mn", "2i", 0.3034, 0.1055, 0.0065], ["Cr", "2i", 0.3115, 0.7348, 0.4511], ["O", "2i", 0.0509, 0.8268, 0.4353], ["O", "2i", 0.0548, 0.9066, 0.0958], ["O", "2i", 0.0792, 0.4859, 0.8963], ["O", "2i", 0.1906, 0.5146, 0.3946], ["O", "2i", 0.2412, 0.2867, 0.1091], ["O", "2i", 0.3295, 0.8904, 0.9028], ["O", "2i", 0.4528, 0.1525, 0.6347], ["O", "2i", 0.4546, 0.7618, 0.6088], ["O", "2i", 0.4677, 0.7283, 0.0897]], "relaxed_in": "r²SCAN+U (U = 1.7 eV on Mn and 1 eV on Cr)", "starting_structure": "a measured one from the Crystallography Open Database"}, "values": {"refractive_index_at_long_wavelengths": 2.42, "electronic_permittivity": 5.88, "refractive_index_at_589_nm": 2.59, "refractive_index_at_589_nm_by_polarisation": {"at 48° from c": 2.54, "at 37° from b": 2.56, "at 25° from a": 2.67}, "birefringence_at_long_wavelengths": 0.106, "birefringence_at_589_nm": 0.128, "abbe_number": 9.7, "onset_of_direct_absorption_at_1_per_μm_eV": 2.84, "onset_above_band_gap_eV": 0.16, "onset_of_direct_absorption_at_10_per_μm_eV": 3.26, "direct_absorption_at_589_nm_per_μm": 0, "efficiency_of_an_ideal_solar_cell_0.5_μm_thick_by_direct_absorption_percent": 6.5}, "ground_state": {"method": "r²SCAN+U", "program": "dft", "energy_above_hull_meV_per_atom": 0, "magnetic_order": "ferromagnetic", "kind_of_order_is_decided_in_this_method": false}, "notes_on_the_results": {"notes": ["Every transition is moved up by 0.93 eV, which makes the least direct gap 2.75 eV, as in HSE06. The band gap in HSE06 is 2.68 eV, and without phonons nothing is absorbed between the two.", "The transition across r²SCAN+U's least direct gap, at the zone-boundary point k = (0.5, 0, 0), is weak: its Kane energy 2|p|²/m is 0.06 eV, as a mean over polarisations. The first transition at that point whose mean Kane energy is 1 eV or more lies 0.83 eV higher.", "Some polarisation reaches 1 per μm at 2.78 eV, and at 3.04 eV all of them do, a spread of 0.26 eV. The first polarisation lies at 12° from c and the last at 39° from b, 78° apart.", "Up to 10 eV, the mean ε₂, smoothed, has peaks of 7.3 at 4.9 eV and 7.1 at 7.8 eV.", "Sunlight (AM1.5G) offers 4.2 mA/cm² above the band gap of 2.68 eV, of which a film 500 nm thick on a mirror, with no reflection at its front, absorbs 3.0 by direct transitions. With only the radiative loss of a perfect absorber with that gap, a film's efficiency would be 6.5%.", "The remaining notes are on the crystal's structure and ground state.", "The magnetic order is undecided, since the lowest states are too close to rank with confidence.", "The gap depends on the order: in r²SCAN+U and on the same k-points, another state, with opposed spins and no net moment, has a gap that is 0.27 eV wider."]}, "run_times": {"this_property": ["HSE06 single point with band energies (28 atoms, 24 k-points, bands at 5 k-points, spin-polarised): 2.3 min on 16 vCPUs (AMD EPYC).", "r²SCAN+U single point with independent-particle optics, 2 runs (28 atoms, 112 k-points, spin-polarised): 2.2 min (1 k-point for the optics, 70 empty bands) and 30 min (111 empty bands) on 16 vCPUs (AMD EPYC).", "Together these used 9.1 vCPU-hours."]}}